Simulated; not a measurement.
{"formula": "CaZn2", "space_group": "Imma", "property": "relaxed structure and ground state", "method": {"name": "SCAN", "program": "VASP 6.6.1", "in_general": "The crystal is relaxed with density functional theory in VASP, a plane-wave PAW code, using SCAN, a meta-GGA functional, with spin. DFT starts from a learned potential's guess (PET-MAD or PET-OMat) where that lies near the starting structure, and from the starting structure too where the guess goes far. A few collinear magnetic orders are tried wherever a moment survives, and the relaxation keeps the starting symmetry unless such an order lowers it. All this is at 0 K, for perfectly ordered crystals, without zero-point energy, spin–orbit coupling, a Hubbard U or long-range dispersion forces. VASP gives the energies, forces and stresses, and our own optimiser moves the atoms and the cell, with the stress corrected for the finite cutoff."}, "values": {"volume_Å3_per_atom": 20.2, "density_g_per_cm3": 4.68, "formation_energy_eV_per_atom": -0.352, "band_gap_eV": 0.0, "magnetic_order": "none"}, "structure": {"cell": {"a": 4.508, "b": 7.291, "c": 7.375}, "sites": [["Ca", "4e", 0, 0.25, 0.0516], ["Zn", "8h", 0, 0.0649, 0.6636]], "relaxed_in": "SCAN", "starting_structure": "a calculated one from the Materials Project", "before_relaxation": {"space_group": "Imma", "cell": {"a": 4.549, "b": 7.343, "c": 7.431}, "sites": [["Ca", "4e", 0, 0.25, 0.0527], ["Zn", "8h", 0, 0.0642, 0.6635]]}}, "notes_on_the_results": {"notes": ["Relaxed CaZn₂: space group Imma, 6 atoms in the primitive cell, 20.20 Å³ per atom, 4.68 g/cm³", "Neighbours: Ca has 12 Zn at 3.07 to 3.32 Å and 4 Ca (2 at 3.69 and 2 at 3.72 Å). Zn has 4 Zn (3 at 2.59 and 1 at 2.70 Å) and 6 Ca at 3.07 to 3.32 Å.", "Formation energy: −0.352 eV per atom, from fcc Ca (space group Fm-3m) and hcp Zn (space group P6_3/mmc).", "Magnetism: no moments. No lower state came from starting with parallel spins.", "Band gap (SCAN): none, so it is a metal. The density of states at the Fermi level, averaged over about 0.1 eV, is 0.43 per eV per atom."]}, "run_times": {"this_calculation": ["VASP, SCAN single point, 4 runs (6 atoms): from 2.3 min (180 k-points, light settings) to 6.9 min (180 k-points, spin-polarised, light settings) on 4 vCPUs (AMD EPYC), summing to 20 min.", "The learned potential PET-OMat, finite-difference Hessian to precondition DFT's relaxation (6 atoms): 8 s on 4 vCPUs (Intel Xeon).", "VASP, SCAN relaxation (6 atoms, 160 k-points, 3 steps): 5.7 min on 16 vCPUs (AMD EPYC).", "VASP, SCAN single point with band energies (6 atoms, 360 k-points, bands at 145 k-points): 5.4 min on 16 vCPUs (AMD EPYC).", "Together these used 4.3 vCPU-hours."]}}